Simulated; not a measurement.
{"formula": "Bi2Cu(SeO3)4", "space_group": "P2_1/c", "property": "electronic permittivity and Born charges", "method": {"name": "HSE06 perturbation theory, with the ions held, on the structure from r²SCAN, in its magnetic order", "program": "dft", "known_error": "In our tests of HSE06 on 15 magnetic insulators, beside four in which it gave no value or didn't finish, the electronic permittivity was typically 6% from the measured one, and no crystal's mean error was much over 10%, except in two compounds of Eu, whose values were 20 and 51% too high."}, "notes": ["The indices and the reflectance, at normal incidence, hold well below the gap and above the vibrations, and the polarisability is by Clausius and Mossotti's relation. A single permittivity is a mean over directions, and the single index and the reflectance follow from the mean electronic permittivity. The principal indices are listed lowest first, and the birefringence is their spread.", "Tensors have x along a and y in the plane of a and b, and a Born tensor is that of the atom at its site's listed position, with a row for each direction of the field. An element's sites are numbered in the structure's order.", "The structure's stability wasn't tested in HSE06.", "The values leave out spin–orbit coupling.", "The remaining notes are on the crystal's structure and ground state.", "r²SCAN can choose the wrong magnetic order, or give one to a crystal that really has none."], "caution": "The crystal's structure or ground state is in some doubt; see the notes after the results.", "structure": {"cell": {"a": 10.625, "b": 7.289, "c": 8.163, "beta": 110.78}, "sites": [["Bi", "4e", 0.4017, 0.1196, 0.2517], ["Cu", "2a", 0, 0, 0], ["Se", "4e", 0.1314, 0.1659, 0.3864], ["Se", "4e", 0.3096, 0.672, 0.3576], ["O", "4e", 0.0476, 0.1321, 0.8276], ["O", "4e", 0.1471, 0.1117, 0.1872], ["O", "4e", 0.2959, 0.2247, 0.4784], ["O", "4e", 0.3151, 0.6155, 0.5623], ["O", "4e", 0.408, 0.5158, 0.306], ["O", "4e", 0.42, 0.6441, 0.9172]], "relaxed_in": "r²SCAN", "starting_structure": "a calculated one from the Materials Project"}, "values": {"electronic_permittivity": 3.77, "refractive_index": 1.94, "principal_refractive_indices": [1.877, 1.929, 2.016], "birefringence": 0.139, "reflectance_below_the_gap": 0.102, "electronic_polarisability_Å3_per_formula_unit": 33.9, "electronic_permittivity_tensor": [[3.64, 0, -0.22], [0, 3.72, 0], [-0.22, 0, 3.95]], "born_charges_e": [{"site": "Bi", "mean": 4.86, "tensor": [[4.37, -0.97, -0.53], [-0.19, 4.81, -0.13], [-0.38, -0.04, 5.39]]}, {"site": "Cu", "mean": 2.11, "tensor": [[2.18, 1.08, 0], [1.07, 1.76, -0.07], [0.39, 0.15, 2.38]]}, {"site": "Se1", "mean": 2.79, "tensor": [[3.14, -0.79, 0.4], [-0.56, 2.48, 0.56], [0.17, 0.9, 2.74]]}, {"site": "Se2", "mean": 2.85, "tensor": [[2.5, -0.04, -1.04], [0.61, 3.21, -0.08], [-1.44, -0.05, 2.84]]}, {"site": "O1", "mean": -1.6, "tensor": [[-1.69, -1.49, -0.12], [-0.66, -2.1, -0.1], [0.13, 0.29, -1.0]]}, {"site": "O2", "mean": -1.93, "tensor": [[-2.12, -0.14, -0.01], [0.2, -1.09, -0.97], [0.36, -0.32, -2.57]]}, {"site": "O3", "mean": -2.04, "tensor": [[-2.41, -0.33, -0.18], [-0.08, -1.25, -0.77], [-0.67, -1.02, -2.45]]}, {"site": "O4", "mean": -2.04, "tensor": [[-1.09, -0.47, 1.11], [-0.2, -1.84, 1.23], [0.4, 0.98, -3.18]]}, {"site": "O5", "mean": -1.84, "tensor": [[-2.61, 0.21, 0.47], [0.71, -1.9, -0.2], [1.12, -0.51, -1.01]]}, {"site": "O6", "mean": -2.11, "tensor": [[-1.18, 0.3, -0.1], [1.18, -3.2, 0.15], [0.11, -0.76, -1.95]]}]}, "ground_state": {"method": "r²SCAN", "program": "dft", "energy_above_hull_meV_per_atom": 0, "magnetic_order": "ferromagnetic", "kind_of_order_is_decided_in_this_method": false}, "notes_on_the_results": {"notes": ["The remaining notes are on the crystal's structure and ground state.", "The magnetic order is undecided, since the lowest states are too close to rank with confidence.", "Without a U, the gap in r²SCAN of a compound with moments on an open d shell can be several times too narrow."]}, "run_times": {"this_property": ["HSE06 single point (38 atoms, 12 k-points, spin-polarised): 1.7 min on 16 vCPUs (AMD EPYC).", "HSE06 DFPT permittivity and Born charges with their ground state (38 atoms, 12 k-points, further k-points of its own for the field's response, spin-polarised): 17 min on 32 vCPUs (AMD EPYC).", "Together these used 9.6 vCPU-hours."]}}